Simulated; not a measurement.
{"formula": "PtAs2", "space_group": "Pa-3", "property": "point defect", "of": {"defect": "Sn on As's site"}, "method": {"name": "HSE06 supercell at one k-point, with the atoms held where r²SCAN left them after a search in PBEsol, and corrected for its size", "program": "VASP 6.6.1, with our DFT code for the band gap and the permittivities, and pydefect 0.10.1 for the correction", "known_error": "Only two deep acceptors' levels were checked, which were 0.06 and 0.13 eV deeper than measured."}, "notes": ["Charges from +1 to −1 were calculated, in a supercell of 48 atoms whose images lie 10.4 Å apart. There, at one mean-value k-point, away from Γ, VASP relaxed eight defect structures with PBEsol, and then, with r²SCAN, the best at each charge that the defect held. A relaxation stops, often at its first step in the second functional, once it is predicted to gain under 4 meV more in the first or 8 meV in the second, and that gain is counted. One that runs out of steps may have up to 50 meV left. The size correction (after Kumagai and Oba) uses a static permittivity of 27.", "This method can miss carriers that trap themselves on low-spin Co in its oxides, so it may miss one on Pt here, and a shallow level may in truth be deep.", "Only the nearest neighbours are listed, so longer bonds may be left out.", "A shallow level's depth isn't the hybrid's own, since the model takes its mass and permittivity from the study in r²SCAN."], "caution": "Some of these results are doubtful; see the notes after them.", "values": {"host_band_gap_eV": 0.61, "stable_charges": [0, -1], "transition_levels": [{"charges": "0/-1", "above_valence_band_eV": 0.0, "below_conduction_band_eV": 0.61, "kind": "shallow acceptor"}]}, "structure": {"cell": {"a": 6.009}, "sites": [["Pt", "4a", 0, 0, 0], ["As", "8c", 0.384, 0.384, 0.384]], "relaxed_in": "r²SCAN", "starting_structure": "a measured one from the Crystallography Open Database"}, "ground_state": {"method": "r²SCAN", "program": "our DFT code", "energy_above_hull_meV_per_atom": 0, "magnetic_order": "none"}, "notes_on_the_results": {"notes": ["VASP then ran HSE06 on two of the defect's structures and on the perfect cell, with the atoms held. Those are the states that were stable in r²SCAN or might become so, and the hybrid hasn't tested any other charge. The valence-band top is the perfect cell's highest level, moved by r²SCAN's step from its k-point to the true top, and the gap of 0.6 eV is HSE06's by our DFT code. These values leave out spin–orbit coupling, which widens the ground state's gap by 0.02 eV.", "As the Fermi level rises through the gap, the defect's charge goes from 0 to −1. (0/−1) is shallow: no deeper state of its hole was found, and a hydrogen-like model with a calculated band mass of 0.22 free-electron masses binds it by under 0.01 eV. No positive state was found to be stable in the gap.", "Counting from the valence-band top, the study from r²SCAN's energies, in the same gap, has (0/−1) shallow, under 0.01 eV from the valence-band top by a hydrogen-like model.", "At a charge of −1, it has 1 As at 2.55 Å and 3 Pt at 2.60 Å, where As had 1 As at 2.42 Å and 3 Pt at 2.51 Å.", "In HSE06 some of the charge is in a band at a charge of 0, so that state is left out.", "These further numbers aren't settled. A state at a charge of 0 isn't counted, since some of the charge is in a band. If it is counted, then by HSE06's own states, at 0 and −1, (0/−1) lies 0.10 eV above the valence-band top. The energy of so spread a hole depends on the cell. At its one k-point, the perfect crystal's highest filled level lies 0.31 eV below the valence-band top, and the hole gains up to 0.15 eV by exchange with itself.", "The remaining notes are on the crystal's structure and ground state.", "In r²SCAN, a gap as narrow as this crystal's is often half the real one, or less."]}, "run_times": {"this_property": ["Our DFT code, r²SCAN single point (12 atoms, 54 k-points): 7 s on 4 vCPUs (AMD EPYC).", "Our DFT code, HSE06 single point with band energies (12 atoms, 5×5×5 k-mesh, bands at 3 k-points): 2.0 min on 16 vCPUs (AMD EPYC).", "Our DFT code, r²SCAN single point with band energies (12 atoms, 5×5×5 k-mesh, bands at 4 k-points): 7 s on 4 vCPUs (AMD EPYC).", "Our DFT code, r²SCAN DFPT Γ-point phonons, permittivity and Born charges with their ground state (12 atoms, 5×5×5 k-mesh, further k-points of its own for the field's response): 61 s on 16 vCPUs (Intel Xeon).", "pydefect, finite-size charge corrections, 8 runs: 2 s each on 4 vCPUs (AMD EPYC), summing to 16 s.", "Its runs, timed or not, include those on the perfect crystal, and the semilocal search for the defect's structures."]}}